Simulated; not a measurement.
{"property": "XPS core-level shifts at a defect", "host": "monoclinic HfO₂", "formula": "HfO2", "space_group": "P2_1/c", "defect": "Si on a site of Hf next to W on a site of Hf", "symbol": "Si_Hf–W_Hf(+2)", "charge": 2, "series": ["Core-level shifts of Si in monoclinic HfO₂", "Core-level shifts of W in monoclinic HfO₂", "Core-level shifts of the host's atoms around a guest on a site of Hf next to W on a site of Hf in monoclinic HfO₂"], "method": "Every value is calculated by DFT, and not measured, in the plane-wave PAW program VASP 6.6.1. The cell has 144 sites, on a lattice from r²SCAN in our DFT code, with one mean-value k-point, a cutoff of 410 eV and the PAW files Hf_sv_GW, O, Si_GW and W_sv. The start is the lowest state of this charge in an earlier search of many sites, shapes and spins, in r²SCAN and HSE06. Its relaxation is in the meta-GGA r²SCAN, as a closed shell. That state's bonds, charges and core levels are used to choose at most three atoms, within 5.5 Å of the defect. On that structure, r²SCAN, the screened hybrid HSE06 and the GGA PBEsol give each one's binding energy as the difference of two total energies (ΔSCF), without and with a whole core hole. Its electron leaves the cell, the valence electrons relax, and the atoms and the other core electrons are held. The hole has no spin, and there is no spin–orbit coupling. Such an energy holds a constant of the PAW file, so only its shift is given, from a reference in the same supercell. Our own code aligns each cell with the perfect one by its far atoms' core levels, and takes out the potential of a charged defect's images, as Kumagai and Oba's point charges (Phys. Rev. B 89, 195205) in the crystal's calculated static permittivity. Bader charges are from critic2, with the smooth valence density summed in the whole density's basins, so they can differ from all-electron ones. The warm-ups start from neutral atoms' density, which in a charged cell draws a harmless warning from VASP's mixer (BRMIX).", "definitions": "A positive shift is to a higher binding energy. It's that between two peaks of one sample, with one Fermi level, in the limit of few defects. A defect that moves the Fermi level also moves all the peaks together, which isn't counted. A charged defect's own potential is counted, with no screening by free carriers or by a nearby defect of the other sign. The initial-state part is from the Kohn–Sham core level in the ground state, and the screening part is the rest, which is negative where the electrons screen the hole better than at the reference. The final state is the one that an SCF with a closed shell reached, and there are no satellites, widths or intensities. Few atoms lie beside a dilute defect, so a shift doesn't show that its peak could be seen. A small v is a vacancy.", "lab_check": "This method missed its lab check, whose mark was a mean miss of 25%. On 36 shifts of a host's atom with one or two known bonds changed, r²SCAN's mean miss was 0.63 eV, or 56% of the measured shifts' mean size (59% in HSE06 and 52% in PBEsol). Of the 34 that were measured at 0.3 eV or more, it gave 33 the right sign and 1 almost no shift, but it gave the smaller shift of Si–H in silicon the wrong sign. All are lines of O, C, Si, Ge or As, so no metal's line was checked, and none was measured at a lone defect in a bulk crystal. They are of the same bond at a surface, at an interface or in a film, where its strain, screening and charge differ. Our shift was too large in 13 of the 14 where our defect was charged (mostly O–H), and too small in 15 of the 22 where it was neutral. On 6 shifts between two forms of a guest, mostly in heavily doped or implanted samples, r²SCAN's mean miss was 2.55 eV (89%), with every sign right. Most of that miss is from two shifts in SiO₂ between forms of opposite charge, which it made about 2.5 times too large.", "known_error": "In our tests in r²SCAN, a cell about twice as large moved 35 shifts at 16 charged defects by a mean 0.02 eV (1.5% of their mean size) and at most 0.08, and 12 shifts at 6 neutral ones by a mean 0.04 eV (6%) and at most 0.15, at a deep defect in silicon. A cutoff of 600 eV with harder PAW files for the light elements moved 20 shifts by a mean 0.01 eV (0.7%). Like atoms' core levels in the perfect cells differ by up to 0.04 eV, and mostly by under 0.01, so a shift of under 0.1 eV means little. Searching 61 defects again, with three times the random moves, found a lower state at 7 of their 183 stable charges (4%).", "notes": ["In our tests on a few gas molecules, the frozen core of this PAW file for Si made Si 2p shifts about 10% larger than all-electron ΔSCF's in PySCF with bonds to F or Cl, and about 20% with bonds to O."], "lines": [{"line": "Si 2p", "atom": "Si1", "which": "the defect's own Si", "neighbours_in_r²SCAN": "4 O at 1.64 to 1.72 Å", "Bader_charge_in_r²SCAN_e": 3.16, "against": "the line of Si_Hf(0) in the same crystal", "shift_eV": {"r²SCAN": 0.26, "HSE06": 0.25, "PBEsol": 0.26}, "agreement_between_methods": "The three methods agree on the sign. They span 0.01 eV, or 4% of their mean size.", "parts_in_r²SCAN_eV": {"initial_state": 0.22, "screening": 0.04}, "alignment_and_images_included_in_r²SCAN_eV": 0.33, "reference_sites_in_r²SCAN": [{"neighbours": "4 O at 1.64 to 1.73 Å", "Bader_charge_e": 3.15}]}, {"line": "W 4f", "atom": "W2", "which": "the defect's own W", "neighbours_in_r²SCAN": "7 O at 1.87 to 2.22 Å", "Bader_charge_in_r²SCAN_e": 3.06, "against": "the line of W_Hf(+2) in the same crystal", "shift_eV": {"r²SCAN": -0.36, "HSE06": -0.4, "PBEsol": -0.33}, "agreement_between_methods": "The three methods agree on the sign. They span 0.07 eV, or 19% of their mean size.", "parts_in_r²SCAN_eV": {"initial_state": -0.41, "screening": 0.05}, "alignment_and_images_included_in_r²SCAN_eV": -0.09, "reference_sites_in_r²SCAN": [{"neighbours": "7 O at 1.87 to 2.19 Å", "Bader_charge_e": 3.05}]}, {"line": "O 1s", "atom": "O7", "which": "the O whose bonds the defect changes most, or one of several such, which is on or near a site of its own, 1.9 Å from the nearest part of the defect", "neighbours_in_r²SCAN": "1 W at 1.87 Å and 2 Hf at 2.30 to 2.35 Å", "Bader_charge_in_r²SCAN_e": -1.15, "against": "the line of O on the same kind of site in the perfect crystal", "shift_eV": {"r²SCAN": 0.42, "HSE06": 0.43, "PBEsol": 0.39}, "shift_from_the_mean_line_of_all_its_sites_eV": {"r²SCAN": 0.67, "HSE06": 0.69, "PBEsol": 0.63}, "agreement_between_methods": "The three methods agree on the sign. They span 0.04 eV, or 10% of their mean size.", "parts_in_r²SCAN_eV": {"initial_state": 0.89, "screening": -0.47}, "alignment_and_images_included_in_r²SCAN_eV": 0.27, "reference_sites_in_r²SCAN": [{"is_this_atom's": true, "share": 0.5, "neighbours": "4 Hf at 2.14 to 2.25 Å", "Bader_charge_e": -1.35, "shift_from_the_mean_eV": 0.24}, {"share": 0.5, "neighbours": "3 Hf at 2.04 to 2.14 Å", "Bader_charge_e": -1.29, "shift_from_the_mean_eV": -0.24}]}], "structure_in_r²SCAN": {"shape": "One Si lies 0.53 Å from a 7-fold site of Hf, with 4 O at 1.64 to 1.72 Å. One W lies on a 7-fold site of Hf, with 7 O at 1.87 to 2.22 Å. Those two atoms are 3.84 Å apart.", "largest_force_eV_per_Å": 0.03, "triplet_above_the_closed_shell_at_this_structure_and_k_point_eV": 3.17, "nearest_and_most_shifted_atoms": {"columns": "atom, x, y and z (Å from the defect's middle), Bader charge (e), and initial-state shift (eV; Hf 4f, O 1s, Si 2p and W 4f) from its own site in the perfect crystal, or for one of the defect's own atoms from its reference", "rows": ["Si1 1.370 -1.330 0.185 +3.16 +0.22", "W2 -1.370 1.331 -0.184 +3.06 -0.41", "O3 2.625 -2.336 0.491 -1.47 +0.90", "O4 1.960 0.039 -0.543 -1.49 +0.92", "O5 0.335 -2.209 -0.830 -1.51 +0.65", "O6 1.384 -0.726 1.793 -1.47 +1.04", "O7 -0.992 0.080 1.156 -1.15 +0.89", "O8 -2.479 2.744 0.496 -1.19 +1.23", "O9 -3.002 0.332 -0.450 -1.19 +1.09", "O10 -0.533 0.119 -1.506 -1.22 +0.37", "O11 0.108 2.444 -1.068 -1.27 +0.85", "O12 -2.174 2.086 -1.991 -1.24 +0.51", "O13 -0.231 2.383 1.405 -1.29 +0.66", "O14 -0.361 -2.901 1.569 -1.29 -0.17", "Hf15 3.329 -1.708 2.443 +2.66 +0.66", "Hf16 -3.851 0.945 -2.385 +2.66 +0.29", "Hf17 0.408 0.877 2.795 +2.68 +0.66"]}, "references": {"Si_Hf(0)": "One Si lies 0.52 Å from a 7-fold site of Hf, with 4 O at 1.64 to 1.73 Å.", "W_Hf(+2)": "One W lies on a 7-fold site of Hf, with 7 O at 1.87 to 2.19 Å."}, "primitive_cell_Å": ["5.1136 0.0000 -0.0068", "0.0000 5.1816 0.0000", "-0.8647 0.0000 5.2237"], "supercell_matrix": [[-1, 2, -1], [1, 2, 1], [2, -1, -1]], "nearest_image_Å": 12.4}, "run_times": ["r²SCAN relaxation in VASP, with core levels and a triplet's single point, 3 runs (144 atoms): 533 to 1,217 s each on 16 vCPUs (AMD EPYC, Intel Xeon).", "r²SCAN relaxation of the perfect cell in VASP, with core levels and Bader charges (144 atoms): 341 s on 16 vCPUs (AMD EPYC).", "r²SCAN single point in VASP, and its Bader charges in critic2, 4 runs (144 atoms): 196 to 409 s each on 16 vCPUs (AMD EPYC, Intel Xeon).", "r²SCAN single points without a core hole and with each, in VASP, from a semilocal warm-up, 4 runs (144 atoms): 379 to 1,231 s each on 16 vCPUs (AMD EPYC, Intel Xeon).", "HSE06 single point without a core hole, in VASP, from a semilocal warm-up, 4 runs (144 atoms): 1,089 to 2,164 s each on 16 vCPUs (AMD EPYC, Intel Xeon).", "HSE06 single point with a core hole, in VASP, from a semilocal warm-up, 7 runs (144 atoms): 1,254 to 2,724 s each on 16 vCPUs (AMD EPYC, Intel Xeon).", "PBEsol single points without a core hole and with each, in VASP, from a semilocal warm-up, 4 runs (144 atoms): 199 to 1,051 s each on 16 vCPUs (AMD EPYC).", "PBEsol single point without a core hole, in VASP, from a semilocal warm-up (144 atoms): 222 s on 16 vCPUs (AMD EPYC)."]}